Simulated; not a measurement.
{"formula": "SrMg4Au", "space_group": "Pmma", "property": "relaxed structure and formation energy", "method": {"name": "r²SCAN", "program": "our DFT code", "known_error": "On alloys and other crystals with few anions or none in our tests, it missed measured formation enthalpies by 0.05 eV per atom and volumes by 1.5% on average. Its competing phases and elements may have used one too. Put on one zero, their energies agreed within 0.13 meV per atom in nine of ten, but about one magnetic run in fifty ended in another state."}, "notes": ["A learned potential took the relaxation's first steps, and DFT finished it. No distortion of lower symmetry was looked for, except any that an order of spins or orbitals brings, so the crystal may be unstable against one.", "The values with spin–orbit coupling rest on a further run, with no atom moved. All the others leave it out. In our tests on six compounds, our DFT code and VASP differed by 0.01 eV per atom on average in the coupling's effect on the formation energy.", "The hull is built from a list of measured and predicted phases of these elements, in the same method. Most of those were relaxed by a learned potential and then loosely by DFT, which in a few left the potential's cell as it was.", "In our tests the cohesive energies of 22 transition metals missed by 0.4 eV per atom on average, and a compound carries its elements' errors in proportion.", "The states at the Fermi level are averaged over about 0.1 eV.", "A label such as Mg1 counts that element's sites, in the structure's order.", "The formation energy is relative to fcc Sr (ferromagnetic in r²SCAN, unlike the real metal; the moments lower that metal by about 8 meV per Sr atom), hcp Mg and fcc Au.", "Our list of phases has no other structure of this formula, so none was compared."], "values": {"formation_energy_eV_per_atom": -0.336, "energy_above_hull_meV_per_atom": 11, "cohesive_energy_eV_per_atom": 2.35, "band_gap_eV": 0.0, "states_at_fermi_level_per_eV_per_atom": 0.44, "unenhanced_sommerfeld_coefficient_mJ_per_K2_per_mol_of_atoms": 1.05, "density_g_per_cm3": 4.14, "volume_Å3_per_atom": 25.55, "magnetic_order": "none", "formation_energy_with_spin_orbit_eV_per_atom": -0.347, "band_gap_with_spin_orbit_eV": 0.0, "states_at_fermi_level_with_spin_orbit_per_eV_per_atom": 0.44, "dimensions_of_bonding": 3, "is_polar": false, "nearest_neighbours_Å": {"Mg–Au": 2.69, "Sr–Au": 3.19}, "neighbours": {"Sr": "1 Au at 3.19 Å and 12 Mg at 3.59 to 3.88 Å", "Mg1": "2 Au at 2.69 Å (180° apart), 8 Mg (4 at 3.13 and 4 at 3.23 Å) and 2 Sr at 3.88 Å", "Mg2": "2 Au at 2.88 Å, 8 Mg (2 at 3.10, 4 at 3.13 and 2 at 3.42 Å) and 2 Sr at 3.59 Å [distorted cuboctahedron]", "Mg3": "2 Au at 2.84 Å, 6 Mg at 3.10 to 3.50 Å and 4 Sr (2 at 3.65 and 2 at 3.66 Å)", "Au": "8 Mg (2 at 2.69, 4 at 2.84 and 2 at 2.88 Å) and 1 Sr at 3.19 Å"}, "lowest_mixture_of_other_formulas": [{"formula": "SrMg4Au2", "space_group": "P4_2/mnm", "share_of_atoms": 0.583, "formation_energy_eV_per_atom": -0.538, "structure_is_from": "Alexandria"}, {"formula": "Sr6Mg23", "space_group": "Fm-3m", "share_of_atoms": 0.388, "formation_energy_eV_per_atom": -0.082, "structure_is_from": "the Materials Project"}, {"formula": "Sr2Mg17", "space_group": "P6_3/mmc", "share_of_atoms": 0.028, "formation_energy_eV_per_atom": -0.053, "structure_is_from": "the Materials Project"}], "energy_above_that_mixture_meV_per_atom": 11}, "structure": {"cell": {"a": 8.865, "b": 4.379, "c": 7.896}, "sites": [["Sr", "2e", 0.25, 0, 0.4027], ["Mg", "2a", 0, 0, 0], ["Mg", "2f", 0.25, 0.5, 0.0429], ["Mg", "4j", 0.0662, 0.5, 0.7087], ["Au", "2e", 0.25, 0, 0.8066]], "relaxed_in": "r²SCAN", "before_relaxation": {"source": "a calculated one from the Alexandria database", "space_group": "Pmma", "cell": {"a": 8.913, "b": 4.445, "c": 7.823}, "sites": [["Sr", "2e", 0.25, 0, 0.4005], ["Mg", "2a", 0, 0, 0], ["Mg", "2f", 0.25, 0.5, 0.0469], ["Mg", "4j", 0.0633, 0.5, 0.7075], ["Au", "2e", 0.25, 0, 0.8063]]}}, "notes_on_the_results": {"notes": ["The relaxed crystal is itself among the listed phases, one from Alexandria.", "No moments survive from a start with parallel spins."]}, "run_times": {"relaxation_and_ground_state": ["The learned potential PET-MAD, first guess at the structure, which DFT may not use (12 atoms): 10 s on 4 vCPUs (AMD EPYC).", "Our DFT code, r²SCAN single point, 3 runs (12 atoms): from 15 s (108 k-points, light settings) to 31 s (32 k-points, spin-polarised) on 4 vCPUs (AMD EPYC), summing to 76 s.", "Our DFT code, r²SCAN single point (12 atoms, 320 k-points): 13 s on 16 vCPUs (AMD EPYC).", "Our DFT code, r²SCAN relaxation, 2 runs (12 atoms): 15 s (144 k-points, 5 steps) and 25 s (320 k-points, 4 steps) on 16 vCPUs (AMD EPYC).", "Our DFT code, r²SCAN single point with band energies (12 atoms, 160 k-points, bands at 156 k-points): 14 s on 16 vCPUs (AMD EPYC).", "Our DFT code, r²SCAN single point with density of states (12 atoms, 72 k-points, 576-point k-mesh for the density of states): 13 s on 16 vCPUs (AMD EPYC).", "Our DFT code, r²SCAN+SOC single point with density of states (12 atoms, 72 k-points, 576-point k-mesh for the density of states): 36 s on 16 vCPUs (AMD EPYC).", "Together these used 37 vCPU-minutes."]}}